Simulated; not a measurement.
{"formula": "CsCu2NbTe4", "space_group": "Pna2_1", "property": "Bader charges", "method": {"name": "r²SCAN+rVV10, with Bader's analysis of the density", "program": "our DFT code", "known_error": "In our tests on over 100 crystals, our DFT code's and VASP's mean charges of an element differed by 0.01 e in the median, and by about 0.3 e at most, in perchlorates, where our DFT code's match a calculation with all the electrons."}, "notes": ["Sites are numbered by element in the order of the structure's list, and are given only where an element's atoms differ by 0.05 e or more.", "A Bader charge is not an oxidation state: in a salt it's usually smaller, and in an alloy it also counts how the atoms share the space.", "Our own script averages the atoms' charges, and gives any maximum of the density on a bond between two like atoms of a non-metal or metalloid to those atoms.", "The values leave out spin–orbit coupling.", "The remaining notes are on the crystal's structure and ground state.", "r²SCAN+rVV10 puts Cu's and Ag's filled d levels too high, so such a compound's gap is typically 0.6 to 1.1 eV too narrow, and can close."], "values": {"mean_charges_e": {"Cs": 0.79, "Cu": 0.14, "Nb": 1.31, "Te": -0.59}, "charges_of_unlike_sites_e": {"Te1": -0.61, "Te2": -0.55, "Te3": -0.75, "Te4": -0.47}, "mean_basin_volumes_Å3": {"Cs": 39.1, "Cu": 16.1, "Nb": 16.8, "Te": 41.4}}, "structure": {"cell": {"a": 8.206, "b": 20.646, "c": 5.987}, "sites": [["Cs", "4a", 0.2026, 0.0617, 0], ["Cu", "4a", 0.0391, 0.7528, 0.2455], ["Cu", "4a", 0.2049, 0.3526, 0.2534], ["Nb", "4a", 0.2039, 0.3532, 0.7534], ["Te", "4a", 0.0344, 0.8562, -0.0015], ["Te", "4a", 0.0553, 0.6505, -0.0026], ["Te", "4a", 0.1915, 0.4561, 0.0084], ["Te", "4a", 0.2107, 0.2487, 0.0112]], "relaxed_in": "r²SCAN+rVV10", "starting_structure": "a calculated one from the Materials Project"}, "ground_state": {"method": "r²SCAN+rVV10", "program": "our DFT code", "energy_above_hull_meV_per_atom": 0, "magnetic_order": "none"}, "run_times": {"this_property": ["Our DFT code, r²SCAN+rVV10 single point with Bader charges (32 atoms, 40 k-points): 1.9 min on 16 vCPUs (Intel Xeon)."]}}